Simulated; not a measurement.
{"formula": "Pb2O3", "space_group": "P2_1/c", "property": "dielectric response", "method": {"name": "r²SCAN perturbation theory, at 0 K", "program": "dft", "known_error": "In our tests of r²SCAN on salts of Pb or Bi, without spin–orbit coupling, the static permittivity was typically 17% from the measured one and up to 68% (12 crystals), and no electronic permittivity under 10 was compared with a measurement."}, "notes": ["The indices and the reflectance, at normal incidence, hold well below the gap and above the vibrations, and the polarisability is by Clausius and Mossotti's relation. A single permittivity is a mean over directions, and the single index and the reflectance follow from the mean electronic permittivity. The principal indices are listed lowest first, and the birefringence is their spread.", "Tensors have x along a and y in the plane of a and b, and a Born tensor is that of the atom at its site's listed position, with a row for each direction of the field. An element's sites are numbered in the structure's order.", "The listed frequencies are harmonic, at Γ and transverse, with each degenerate set given once. Stability away from Γ wasn't calculated.", "The remaining notes are on the crystal's structure and ground state.", "The gap in r²SCAN is typically 20 to 30% too narrow, by our tests."], "caution": "Some of these results are doubtful; see the notes after them.", "values": {"static_permittivity": 26.0, "electronic_permittivity": 6.52, "ionic_permittivity": 19.5, "refractive_index": 2.55, "principal_refractive_indices": [2.527, 2.542, 2.592], "birefringence": 0.065, "reflectance_below_the_gap": 0.191, "electronic_polarisability_Å3_per_formula_unit": 12.1, "static_permittivity_tensor": [[32.9, 0, -3.1], [0, 21.2, 0], [-3.1, 0, 24.0]], "electronic_permittivity_tensor": [[6.39, 0, 0], [0, 6.72, 0], [0, 0, 6.46]], "born_charges_e": [{"site": "Pb1", "mean": 4.55, "tensor": [[4.25, 0.18, -0.04], [0.25, 4.83, -0.3], [0.09, -0.07, 4.56]]}, {"site": "Pb2", "mean": 3.27, "tensor": [[3.3, -0.21, -0.14], [-0.25, 3.28, 0.41], [-0.24, 0.26, 3.22]]}, {"site": "O1", "mean": -2.61, "tensor": [[-2.35, -0.43, 0.63], [-0.17, -2.6, 0.07], [0.77, 0.19, -2.87]]}, {"site": "O2", "mean": -2.57, "tensor": [[-2.34, -0.49, -0.31], [-0.4, -2.5, 0.03], [-0.43, 0.21, -2.86]]}, {"site": "O3", "mean": -2.64, "tensor": [[-2.86, -0.03, -0.14], [-0.1, -3.01, 0.6], [-0.19, 0.55, -2.05]]}], "infrared_active_frequencies_cm-1": [53, 56, 60, 75, 84, 84, 102, 114, 139, 187, 192, 217, 226, 273, 292, 295, 316, 342, 367, 386, 393, 403, 429, 458, 467, 503, 517], "permittivity_that_each_adds": [2.52, 0.06, 0.01, 0.28, 4.79, 0.32, 0.02, 0.1, 0.15, 0.06, 3.46, 1.6, 0.68, 0.6, 1.14, 0.59, 0.89, 0.02, 0.21, 0.56, 0.58, 0.17, 0.18, 0.28, 0.18, 0.01, 0.02], "other_optical_frequencies_cm-1": [41, 53, 68, 72, 74, 91, 93, 106, 123, 141, 149, 156, 172, 181, 208, 213, 258, 268, 312, 337, 340, 388, 393, 401, 462, 467, 476, 518, 527, 565], "highest_polar_longitudinal_frequency_cm-1": 541}, "measured": ["Measured: static permittivity 15 (powder, 300 K, dielectric measurement)."], "structure": {"cell": {"a": 7.603, "b": 5.672, "c": 7.878, "beta": 113.01}, "sites": [["Pb", "4e", 0.0872, 0.2457, 0.1165], ["Pb", "4e", 0.3876, 0.7421, 0.8498], ["O", "4e", 0.063, 0.0695, 0.3584], ["O", "4e", 0.1906, 0.5899, 0.5511], ["O", "4e", 0.3677, 0.1271, 0.762]], "relaxed_in": "r²SCAN", "starting_structure": "a calculated one from the Materials Project"}, "ground_state": {"method": "r²SCAN", "program": "dft", "energy_above_hull_meV_per_atom": 9, "magnetic_order": "none"}, "notes_on_the_results": {"notes": ["Of the 19.5 that the ions add to the mean permittivity, 4.79 comes from the vibration at 84 cm⁻¹ (kinetic energy 73% Pb and 27% O), 3.46 from that at 192 cm⁻¹ (91% O) and 2.52 from that at 53 cm⁻¹ (96% Pb). The polar vibrations' mean frequency, weighted by what each adds and taken over inverse squares, is 101 cm⁻¹.", "The lowest optical vibration's kinetic energy is 97% Pb, and the highest one's 99% O.", "With so narrow a gap the electronic permittivity can be far off.", "The structure's symmetry forbids piezoelectricity.", "The remaining notes are on the crystal's structure and ground state.", "Learned potentials relaxed some other structures of this formula and put them higher, and DFT didn't calculate them, so one may still be lower."]}, "run_times": {"this_property": ["r²SCAN DFPT Γ-point phonons, permittivity and Born charges with their ground state (20 atoms, 60 k-points, 480-point k-mesh for the field's response in a reduced basis): 35 min on 16 vCPUs (AMD EPYC)."]}}